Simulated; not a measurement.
{"formula": "Ni8Ge", "space_group": "I4/mmm", "property": "relaxed structure and formation energy", "method": {"name": "r²SCAN", "program": "dft", "known_error": "On magnetic metals in our tests, it missed measured formation enthalpies by 0.08 eV per atom and volumes by 2% on average. Its competing phases and elements may have used one too. Put on one zero, their energies agreed within 0.13 meV per atom in nine of ten, but about one magnetic run in fifty ended in another state."}, "notes": ["A learned potential took the relaxation's first steps, and DFT finished it. No distortion of lower symmetry was looked for, except any that an order of spins or orbitals brings, so the crystal may be unstable against one.", "The hull is built from a list of measured and predicted phases of these elements, in the same method. Most of those were relaxed by a learned potential and then loosely by DFT, which in a few left the potential's cell as it was.", "In our tests the cohesive energies of 22 transition metals missed by 0.4 eV per atom on average, and a compound carries its elements' errors in proportion.", "The states at the Fermi level are averaged over about 0.1 eV.", "A label such as Ni1 counts that element's sites, in the structure's order.", "The formation energy is relative to ferromagnetic fcc Ni and diamond Ge.", "Our list of phases has no other structure of this formula, so none was compared.", "r²SCAN can give a metal moments that are too large, or that the real one lacks, and can choose the wrong order."], "structure": {"cell": {"a": 7.414, "c": 3.525}, "sites": [["Ni", "8h", 0.3329, 0.3329, 0], ["Ni", "8i", 0.3353, 0, 0], ["Ge", "2a", 0, 0, 0]], "relaxed_in": "r²SCAN", "before_relaxation": {"source": "a calculated one from the Alexandria database", "space_group": "I4/mmm", "cell": {"a": 7.487, "c": 3.564}, "sites": [["Ni", "8h", 0.3327, 0.3327, 0], ["Ni", "8i", 0.3349, 0, 0], ["Ge", "2a", 0, 0, 0]]}}, "values": {"formation_energy_eV_per_atom": -0.073, "energy_above_hull_meV_per_atom": 35, "cohesive_energy_eV_per_atom": 4.64, "band_gap_eV": 0.0, "states_at_fermi_level_per_eV_per_atom": 0.91, "unenhanced_sommerfeld_coefficient_mJ_per_K2_per_mol_of_atoms": 2.14, "density_g_per_cm3": 9.29, "volume_Å3_per_atom": 10.76, "magnetic_order": "ferromagnetic", "kind_of_order_is_decided_in_this_method": true, "net_moment_μB_per_formula_unit": 4.16, "dimensions_of_bonding": 3, "is_polar": false, "nearest_neighbours_Å": {"Ni–Ni": 2.44, "Ni–Ge": 2.49}, "neighbours": {"Ni1": "10 Ni (2 at 2.47, 4 at 2.48 and 4 at 2.49 Å) and 2 Ge at 2.49 Å [cuboctahedron]", "Ni2": "11 Ni (1 at 2.44, 6 at 2.47 and 4 at 2.49 Å) and 1 Ge at 2.49 Å [cuboctahedron]", "Ge": "12 Ni at 2.49 Å [cuboctahedron]"}, "shortest_distances_of_other_pairs_Å": {"Ge–Ge": 3.52}, "lowest_mixture_of_other_formulas": [{"formula": "Ni", "share_of_atoms": 0.556}, {"formula": "Ni3Ge", "space_group": "Pm-3m", "share_of_atoms": 0.444, "formation_energy_eV_per_atom": -0.244, "structure_is_from": "the Materials Project"}], "energy_above_that_mixture_meV_per_atom": 35}, "notes_on_the_results": {"notes": ["The relaxed crystal is itself among the listed phases, one from Alexandria."]}, "run_times": {"relaxation_and_ground_state": ["The learned potential PET-OMat, first guess at the structure, which DFT may not use (9 atoms): 12 s on 4 vCPUs (AMD EPYC).", "r²SCAN single point, 7 runs: from 7 s (9 atoms, 320 k-points, light settings) to 36 s (9 atoms, 1,029 k-points, spin-polarised) on 4 vCPUs (AMD EPYC), summing to 2.0 min.", "r²SCAN single point, 3 runs (spin-polarised): from 11 s (18 atoms, 160 k-points, light settings) to 24 s (18 atoms, 450 k-points) on 16 vCPUs (AMD EPYC), summing to 58 s.", "r²SCAN relaxation, 2 runs (spin-polarised, 5 steps): 12 s (9 atoms, 375 k-points) and 20 s (18 atoms, 192 k-points) on 16 vCPUs (AMD EPYC).", "r²SCAN single point, 4 runs (9 atoms, 320 k-points, spin-polarised, light settings): 2.4 to 5.9 min each on 4 vCPUs (AMD EPYC), summing to 16 min.", "r²SCAN single point (18 atoms, 160 k-points, spin-polarised, light settings): 20 s on 16 vCPUs (AMD EPYC).", "r²SCAN single point with band energies (9 atoms, 1,029 k-points, bands at 229 k-points, spin-polarised): 16 s on 16 vCPUs (AMD EPYC).", "Together these used 1.8 vCPU-hours."]}}